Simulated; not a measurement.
{"formula": "Tl2Hg3S4", "space_group": "C2/c", "property": "relaxed structure and ground state", "method": {"name": "PBE0", "program": "dft", "in_general": "The crystal is relaxed with density functional theory in a plane-wave PAW code, using PBE0, a hybrid functional with a quarter of exact exchange, with spin. DFT starts from a learned potential's guess (PET-MAD or PET-OMat) where that lies near the starting structure, and from the starting structure too where the guess goes far. A few collinear magnetic orders are tried wherever a moment survives, and the relaxation keeps the starting symmetry unless such an order lowers it. All this is at 0 K, for perfectly ordered crystals, without zero-point energy, spin–orbit coupling, a Hubbard U or long-range dispersion forces. Here r²SCAN relaxes each crystal first and searches its magnetic orders. PBE0 then relaxes it again on a coarser k-mesh, and its energy is corrected to the usual mesh by the change that r²SCAN shows between the two. In HSE06, where we tested it, that leaves an error of about 2 meV per atom in an insulator, and up to 20 in a metal. Where both functionals give a crystal no moments and a gap of over 0.15 eV, and r²SCAN shows that the coarser mesh displaces its structure, that is corrected in the same way.", "caveats": ["Here k is in the reciprocal axes of the conventional cell. PBE0 is meant for wide gaps. In our tests, those that it put under 5 eV were 0.5 eV too wide on average, though ZnO's and AgCl's were a little too narrow.", "Spin–orbit coupling, which is left out, may narrow this gap. In our tests on 202 insulators with thallium, pooled over methods from PBE and r²SCAN to hybrids and G₀W₀, it took 0.15 eV off the gap in the median, and up to 1.0."]}, "values": {"volume_Å3_per_atom": 28.43, "density_g_per_cm3": 7.39, "formation_energy_eV_per_atom": -0.306, "band_gap_eV": 3.16, "least_direct_gap_eV": 3.29, "magnetic_order": "none"}, "structure": {"cell": {"a": 12.005, "b": 6.714, "c": 13.626, "beta": 111.29}, "sites": [["Tl", "8f", 0.1953, 0.0603, 0.0645], ["Hg", "4e", 0, 0.1004, 0.25], ["Hg", "8f", 0.0595, 0.4085, 0.6532], ["S", "8f", 0.0678, 0.3213, 0.4165], ["S", "8f", 0.1708, 0.1368, 0.7469]], "relaxed_in": "PBE0", "starting_structure": "a measured one from the Crystallography Open Database", "before_relaxation": {"space_group": "C2/c", "cell": {"a": 11.493, "b": 6.695, "c": 12.937, "beta": 114.98}, "sites": [["Tl", "8f", 0.174, 0.0785, 0.0494], ["Hg", "4e", 0, 0.1252, 0.25], ["Hg", "8f", 0.0616, 0.3869, 0.6522], ["S", "8f", 0.0871, 0.3527, 0.4256], ["S", "8f", 0.1787, 0.1093, 0.7566]]}}, "measured": ["Measured at an unlisted temperature: a = 11.493 Å, b = 6.695 Å, c = 12.937 Å and β = 114.98° (Johnsen et al., Chemistry of Materials, 2011; COD 4000817). The relaxed volume is 13.4% larger. In the measured cell, the relaxed fractional coordinates put every atom within 0.30 Å of its measured place."], "notes_on_the_results": {"notes": ["Relaxed Tl₂Hg₃S₄: space group C2/c, 18 atoms in the primitive cell, 28.43 Å³ per atom, 7.39 g/cm³", "Neighbours: Tl has 4 S at 2.92 to 3.28 Å and 1 Tl at 3.60 Å [TlS₄, all to one side, with angles of 77 to 167°; 1 more S at 3.70 Å]. Hg1 has 4 S (2 at 2.58 and 2 at 2.61 Å) [HgS₄ tetrahedron, angles 105 to 111°]. Hg2 has 2 S at 2.34 and 2.35 Å (169° apart) [2 more S at 3.32 to 3.39 Å]. S1 has 2 Hg at 2.34 and 2.58 Å (98° apart) and 2 Tl at 3.19 and 3.28 Å. S2 has 2 Hg at 2.35 and 2.61 Å (101° apart) and 2 Tl at 2.92 and 3.21 Å. The shortest Hg–Hg distance is 3.43 Å and Tl–Hg 3.91 Å.", "Formation energy: −0.306 eV per atom, from hcp Tl (space group P6_3/mmc), bcc Hg (space group Im-3m; PBE0 puts this form 18 meV per atom lower than α-Hg) and orthorhombic S₈ (space group Fddd).", "Magnetism: no moments.", "r²SCAN had relaxed the crystal to 26.89 Å³ per atom.", "Band gap (PBE0): 3.16 eV, indirect, from a point near k = (0.96, 0.24, −0.87) to Γ. The least direct gap is 3.29 eV, at a point near k = (1, 0.3, 0). Spin–orbit coupling, which is left out, may narrow this gap. In our tests on 202 insulators with thallium, pooled over methods from PBE and r²SCAN to hybrids and G₀W₀, it took 0.15 eV off the gap in the median, and up to 1.0. On this structure r²SCAN's gap is 1.99 eV, and its least direct gap is 2.22 eV. Here k is in the reciprocal axes of the conventional cell. PBE0 is meant for wide gaps. In our tests, those that it put under 5 eV were 0.5 eV too wide on average, though ZnO's and AgCl's were a little too narrow."]}, "run_times": {"this_calculation": ["r²SCAN single point, 2 runs (18 atoms): 5 s (15 k-points) and 15 s (24 k-points, spin-polarised) on 4 vCPUs (AMD EPYC).", "r²SCAN single point (18 atoms, 100 k-points): 13 s on 16 vCPUs (Intel Xeon).", "r²SCAN relaxation, 2 runs (18 atoms): 9 s (24 k-points, 7 steps) and 10 s (100 k-points, 2 steps) on 16 vCPUs (AMD EPYC).", "PBE0 relaxation (18 atoms, 15 k-points, 9 steps): 1.8 min on 16 vCPUs (AMD EPYC).", "r²SCAN single point with band energies, 3 runs (18 atoms, 24 k-points): from 9 s (bands at 45 k-points) to 13 s (bands at 50 k-points) on 16 vCPUs (AMD EPYC), summing to 32 s.", "PBE0 single point with band energies (18 atoms, 24 k-points, bands at 2 k-points): 53 s on 32 vCPUs (AMD EPYC).", "Together these used 76 vCPU-minutes."]}}